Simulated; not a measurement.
{"formula": "MgCoAs2O7", "space_group": "P2_1/c", "property": "effective masses", "method": {"name": "r²SCAN+U without spin–orbit coupling or phonons, as the bare bands' conductivity masses, averaged over each edge's carriers at 300 K", "program": "The DFT code and BoltzTraP2 26.3.1"}, "notes": ["A carrier's mass is the harmonic mean over directions.", "The distance to the next band is the least at one k-point, among the states within 0.1 eV of the edge.", "The moments are held in their order, which a real crystal may have lost at 300 K. Another order, even of nearly the same energy, can halve or double a heavy mass.", "Values are capped at 50 mₑ. A heavier mass is only rough, and the interpolation's noise can make it far too light.", "These masses can depend strongly on the U, and with the same U two codes differed by a quarter in one of our tests. Real carriers in such a crystal may hop as small polarons, which are left out.", "Coordinates of k are in the reciprocal axes of the conventional cell.", "The remaining notes are on the crystal's structure and ground state.", "In our tests on oxides, the gap in r²SCAN with a U missed measured ones by 0.5 eV on average, and was about as often too wide as too narrow.", "r²SCAN+U can choose the wrong magnetic order, or give one to a crystal that really has none."], "caution": "Some of these results are doubtful; see the notes after them.", "values": {"electron_mass_mₑ": 0.46, "electron_masses_by_direction_mₑ": {"at 8° from the normal to the ab plane": 0.41, "at 8° from a": 0.44, "along b": 0.53}, "electron_density_of_states_mass_mₑ": 0.45, "effective_density_of_conduction_states_at_300_K_per_cm3": 7.5e+18, "conduction_bottom_at": "Γ", "distance_to_the_next_conduction_band_of_its_spin_eV": 0.54, "hole_mass_mₑ": 15, "hole_masses_by_direction_mₑ": {"along b": 10, "at 16° from [10−1]": 11, "at 2° from [101]": "over 50"}, "hole_density_of_states_mass_mₑ": 13, "effective_density_of_valence_states_at_300_K_per_cm3": 1.2e+21, "valence_top_at": "near k = (0.17, 0.49, −0.54)", "distance_to_the_next_valence_band_of_its_spin_eV": 0.0}, "structure": {"cell": {"a": 7.207, "b": 8.527, "c": 9.574, "beta": 114.76}, "sites": [["Mg", "4e", 0.2319, 0.0691, 0.1132], ["Co", "4e", 0.3061, 0.0572, 0.6719], ["As", "4e", 0.0457, 0.7361, 0.7318], ["As", "4e", 0.4776, 0.7291, 0.0366], ["O", "4e", 0.0169, 0.592, 0.6059], ["O", "4e", 0.0986, 0.5925, 0.177], ["O", "4e", 0.1471, 0.2446, 0.7139], ["O", "4e", 0.2427, 0.6667, 0.9009], ["O", "4e", 0.364, 0.2414, 0.5508], ["O", "4e", 0.4504, 0.5996, 0.612], ["O", "4e", 0.4765, 0.0797, 0.3394]], "relaxed_in": "r²SCAN+U (U = 2.3 eV on Co)", "starting_structure": "a calculated one from the Alexandria database"}, "ground_state": {"method": "r²SCAN+U", "program": "dft", "energy_above_hull_meV_per_atom": 4, "magnetic_order": "antiferromagnetic"}, "notes_on_the_results": {"notes": ["Holes, whose edge lies at a point near k = (0.17, 0.49, −0.54): 10.2 mₑ along b, 10.8 at 16° from [10−1] and 97 at 2° from [101], with a harmonic mean of 14.9. Their density-of-states mass, with all bands and valleys, is 13.2 mₑ. At the edge's own wavevector, the next band of its spin lies 0.05 eV lower. Among the states within 0.1 eV of the edge, that vertical distance falls to zero."], "on_the_method": {"known_error": "We have no test on magnets or on bands as narrow as its holes', whose masses depend strongly on the functional and the U, and whose real carriers often hop as small polarons."}}, "run_times": {"this_property": ["r²SCAN+U single point with band energies, 8 runs (44 atoms, 72 k-points, spin-polarised): from 98 s (bands at 1 k-point) to 12 min (bands at 160 k-points) on 16 vCPUs (Intel Xeon), summing to 57 min.", "BoltzTraP2, band interpolation and Boltzmann transport (44 atoms, 14 bands, 328 irreducible k-points): 7 s on 4 vCPUs (Intel Xeon).", "Together these used 15 vCPU-hours."]}}